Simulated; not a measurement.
{"formula": "C30H32N2", "space_group": "P-1", "property": "relaxed structure and formation energy", "method": {"name": "r²SCAN+rVV10", "program": "dft", "known_error": "On molecular and organic crystals with hydrogen in our tests, none with a Hubbard U, it put 14 formation energies 0.1 eV per atom below their measured enthalpies, and made volumes 5% too small, on average. Its competing phases and elements may have used any of our builds. Put on one zero, their energies agreed within 0.13 meV per atom in nine of ten, but about one magnetic run in fifty ended in another state."}, "notes": ["The hull is built from a list of measured and predicted phases of these elements, in the same method. Most of those were relaxed by a learned potential and then loosely by DFT, which in a few left the potential's cell as it was.", "The formation energy leaves out zero-point energy, which matters with so much hydrogen.", "The cohesive energy is relative to free atoms, and not to free molecules.", "An organic compound can lie far above the hull and still keep, since its bonds change only over high barriers.", "The groups are judged by their atoms' distances, and leave out bonds to metals.", "A label such as C1 counts that element's sites, in the structure's order.", "The formation energy is relative to graphite, H₂ molecules and N₂ molecules.", "Our list of phases has no other structure of this formula, so none was compared.", "In a crystal of molecules, the gap in r²SCAN+rVV10 was typically 35 to 45% narrower than by G₀W₀ in our tests."], "structure": {"cell": {"a": 6.076, "b": 9.011, "c": 10.992, "alpha": 75.81, "beta": 83.87, "gamma": 76.91}, "sites": [["C", "2i", -0.0163, 0.3981, 0.2652], ["C", "2i", 0.1119, 0.6132, 0.309], ["C", "2i", 0.0969, 0.3387, 0.6314], ["C", "2i", 0.1521, 0.4824, 0.2573], ["C", "2i", 0.1449, 0.1988, 0.5737], ["C", "2i", 0.2254, 0.555, 0.6749], ["C", "2i", 0.2224, 0.113, 0.0605], ["C", "2i", 0.2479, 0.2538, 0.9793], ["C", "2i", 0.2651, 0.4239, 0.6241], ["C", "2i", 0.248, 0.9966, 0.7557], ["C", "2i", 0.3804, 0.0347, 0.1492], ["C", "2i", 0.4338, 0.3157, -0.0125], ["C", "2i", 0.4257, 0.9658, 0.5551], ["C", "2i", 0.4068, 0.7629, 0.924], ["C", "2i", 0.4313, 0.9045, 0.8427], ["H", "2i", -0.0109, 0.1533, 0.5782], ["H", "2i", 0.0173, 0.2963, 0.2249], ["H", "2i", 0.0785, 0.0635, 0.0538], ["H", "2i", 0.1242, 0.3151, 0.9101], ["H", "2i", 0.1434, 0.0871, 0.8004], ["H", "2i", 0.1352, 0.9205, 0.7455], ["H", "2i", 0.1931, 0.2364, 0.4744], ["H", "2i", 0.2439, 0.6788, 0.3024], ["H", "2i", 0.3137, 0.446, 0.2098], ["H", "2i", 0.357, 0.621, 0.6674], ["H", "2i", 0.261, 0.7141, 0.9186], ["H", "2i", 0.2928, 0.9241, 0.5195], ["H", "2i", 0.3621, 0.9243, 0.2121], ["H", "2i", 0.4277, 0.3864, 0.5775], ["H", "2i", 0.454, 0.4258, 0.925], ["H", "2i", 0.4729, 0.1362, 0.3845], ["N", "2i", 0.3295, 0.0767, 0.6332]], "relaxed_in": "r²SCAN+rVV10", "before_relaxation": {"source": "a measured one from the Crystallography Open Database", "space_group": "P-1", "cell": {"a": 6.356, "b": 9.042, "c": 11.117, "alpha": 76.99, "beta": 86.68, "gamma": 79.28}, "sites": [["C", "2i", 0.0013, 0.4222, 0.2662], ["C", "2i", 0.0971, 0.6401, 0.3212], ["C", "2i", 0.1027, 0.3232, 0.6278], ["C", "2i", 0.1469, 0.5122, 0.2677], ["C", "2i", 0.1602, 0.1875, 0.5681], ["C", "2i", 0.1964, 0.5433, 0.6838], ["C", "2i", 0.2211, 0.1025, 0.0716], ["C", "2i", 0.239, 0.2408, 0.9952], ["C", "2i", 0.2488, 0.4166, 0.6312], ["C", "2i", 0.2672, 0.9921, 0.7486], ["C", "2i", 0.3779, 0.0289, 0.1568], ["C", "2i", 0.4112, 0.3062, 0.0037], ["C", "2i", 0.4309, 0.965, 0.5519], ["C", "2i", 0.4318, 0.766, 0.9112], ["C", "2i", 0.4473, 0.9068, 0.8336], ["H", "2i", 0.0362, 0.1384, 0.5707], ["H", "2i", 0.0361, 0.3365, 0.231], ["H", "2i", 0.1026, 0.0575, 0.0664], ["H", "2i", 0.1338, 0.2898, 0.9377], ["H", "2i", 0.1758, 0.0659, 0.7886], ["H", "2i", 0.1817, 0.9191, 0.7351], ["H", "2i", 0.1983, 0.2234, 0.4821], ["H", "2i", 0.1996, 0.7009, 0.3224], ["H", "2i", 0.2821, 0.4889, 0.2326], ["H", "2i", 0.2973, 0.6054, 0.685], ["H", "2i", 0.3146, 0.7198, 0.906], ["H", "2i", 0.316, 0.927, 0.5172], ["H", "2i", 0.3642, 0.9345, 0.2082], ["H", "2i", 0.3852, 0.394, 0.5976], ["H", "2i", 0.4237, 0.4006, 0.9519], ["H", "2i", 0.483, 0.126, 0.3913], ["N", "2i", 0.3391, 0.0737, 0.6289]]}}, "values": {"formation_energy_eV_per_atom": -0.025, "energy_above_hull_meV_per_atom": 151, "cohesive_energy_eV_per_atom": 4.96, "band_gap_eV": 3.7, "gap_is_direct": false, "least_direct_gap_eV": 3.72, "density_g_per_cm3": 1.23, "volume_Å3_per_atom": 8.87, "magnetic_order": "none", "covalent_groups_of_non_metals_per_formula_unit": {"C30H32N2": 1}, "dimensions_of_bonding": 0, "is_polar": false, "nearest_neighbours_Å": {"C–H": 1.08, "C–C": 1.39, "C–N": 1.46}, "neighbours": {"C1, C2, C4, C6, C7, C8, C9, C11, C12 and C14": "1 H at 1.08 to 1.09 Å and 2 C at 1.39 to 1.40 Å (C–C–C 119 to 121°)", "C3 and C15": "3 C at 1.39 to 1.50 Å", "C5, C10 and C13": "2 H at 1.09 to 1.11 Å (106 to 107° apart), 1 N at 1.46 Å and 1 C at 1.50 to 1.52 Å (N–C–C 112 to 115°)", "H1, H2, H3, H4, H5, H6, H7, H8, H9, H10, H11, H12, H13, H14, H15 and H16": "1 C at 1.08 to 1.11 Å", "N": "3 C at 1.46 Å"}, "lowest_mixture_of_other_formulas": [{"formula": "CH4", "space_group": "I-43m", "share_of_atoms": 0.508, "formation_energy_eV_per_atom": -0.258, "structure_is_from": "the Materials Project"}, {"formula": "C", "share_of_atoms": 0.367}, {"formula": "NH3", "space_group": "P2_13", "share_of_atoms": 0.125, "formation_energy_eV_per_atom": -0.365, "structure_is_from": "the Materials Project"}], "energy_above_that_mixture_meV_per_atom": 151}, "measured": ["Measured at an unlisted temperature: a = 6.356 Å, b = 9.042 Å, c = 11.117 Å, α = 76.99°, β = 86.68° and γ = 79.28° (Wang et al., CrystEngComm, 2022; COD 7245707). The relaxed volume is 7.2% smaller. In the measured cell, the relaxed fractional coordinates put the farthest atom 0.51 Å from its measured place."], "notes_on_the_results": {"notes": ["DFT reaches this structure both by itself and after a learned potential has taken the relaxation's first steps. No distortion of lower symmetry was looked for, except any that an order of spins or orbitals brings, so the crystal may be unstable against one.", "Its volume ends 7% smaller than in the measured structure from which it began. The calculation leaves out thermal and zero-point expansion.", "The strongest bonds, judged by their lengths, form separate C₃₀H₃₂N₂ groups, and the shortest contact between those is H–H at 2.23 Å. Between atoms other than H it is C–C at 3.37 Å.", "No moments survive from a start with parallel spins.", "The band gap is indirect, from Γ to a point near k = (0.34, 0.48, −0.02). The least direct gap lies at a point near k = (0.27, 0.4, −0.04). Here k is in the reciprocal axes of the conventional cell."]}, "run_times": {"relaxation_and_ground_state": ["The learned potential PET-MAD, first guess at the structure, which DFT may not use (64 atoms): 38 s on 4 vCPUs (AMD EPYC).", "r²SCAN+rVV10 single point, 2 runs (64 atoms, 18 k-points, spin-polarised): 10 to 13 s each on 16 vCPUs (AMD EPYC).", "r²SCAN+rVV10 relaxation, 5 runs (64 atoms): from 9 s (12 k-points, 2 steps) to 32 s (18 k-points, 14 steps) on 16 vCPUs (AMD EPYC), summing to 96 s.", "r²SCAN+rVV10 single point with band energies, 4 runs (64 atoms, 24 k-points): from 12 s (bands at 15 k-points) to 20 s (bands at 53 k-points) on 16 vCPUs (AMD EPYC), summing to 59 s.", "Together these used 50 vCPU-minutes."]}}